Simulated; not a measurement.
{"formula": "Y2MgZn7", "space_group": "P-4m2", "property": "electric field gradients and quadrupole couplings", "method": {"name": "r²SCAN", "program": "dft", "known_error": "In our tests on 74 crystals, 83 quadrupole couplings of various elements lay typically 10% from the measured ones, and within 25% four times in five, though small ones can be far off."}, "caution": "Some of these results are doubtful; see the notes after them.", "values": {"sites": null}, "structure": {"cell": {"a": 4.088, "c": 11.024}, "sites": [["Y", "2g", 0, 0.5, 0.2652], ["Mg", "1a", 0, 0, 0], ["Zn", "1b", 0.5, 0.5, 0], ["Zn", "1c", 0.5, 0.5, 0.5], ["Zn", "1d", 0, 0, 0.5], ["Zn", "2g", 0, 0.5, 0.6303], ["Zn", "2g", 0, 0.5, 0.849]], "relaxed_in": "r²SCAN", "starting_structure": "a calculated one from the Alexandria database"}, "ground_state": {"method": "r²SCAN", "program": "dft", "energy_above_hull_meV_per_atom": 32, "magnetic_order": "none"}, "notes_on_the_results": {"notes": ["The gradients are for atoms at rest. Vzz is the tensor's principal value of largest size, in 10²¹ V/m², and η its asymmetry. C_Q is the size of eQVzz/h, for ⁶⁷Zn, which has spin 5/2 and Q = +122 mb (Stone, IAEA, INDC(NDS)-0833, 2021). A site's number counts its element's sites in the structure's order. None is given as a value, since a gradient at Zn didn't settle.", "At Zn1, Vzz = −2.39 along c and η = 0, so ⁶⁷Zn has C_Q = 7.04 MHz and its highest NQR line at 2.11 MHz.", "At Zn2, Vzz = −2.20 along c and η = 0, so ⁶⁷Zn has C_Q = 6.50 MHz and its highest NQR line at 1.95 MHz.", "At Zn3, Vzz = −2.09 along c and η = 0, so ⁶⁷Zn has C_Q = 6.18 MHz and its highest NQR line at 1.85 MHz.", "The gradient at Zn4 didn't settle, since its Vzz of about +0.48 changes by 0.12 on a coarser mesh of k-points.", "At Zn5, Vzz = −1.64 along c (towards a neighbouring Zn) and η = 0.18, so ⁶⁷Zn has C_Q = 4.84 MHz and its highest NQR line at 1.44 MHz. A coarser mesh of k-points changes it by 7%.", "Vzz at other sites: Y +4.45, Mg −0.90.", "At another element's site that isn't called unsure, a coarser mesh of k-points may change the gradient by up to a quarter, or by 0.04 × 10²¹ V/m² where it is small."]}, "run_times": {"this_property": ["r²SCAN single point with electric field gradients (10 atoms, 2,250 k-points): 28 s on 16 vCPUs (AMD EPYC).", "r²SCAN single point with electric field gradients (10 atoms, 968 k-points): 61 s on 4 vCPUs (Intel Xeon).", "Together these used 12 vCPU-minutes."]}}